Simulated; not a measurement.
{"formula": "Zn3(VO)2(PO4)4", "space_group": "Fmm2", "property": "relaxed structure and formation energy", "method": {"name": "r²SCAN", "program": "dft", "known_error": "On oxides and halides in our tests, it missed measured formation enthalpies by 0.07 eV per atom and volumes by 1% on average. Its competing phases and elements may have used any of our builds. Put on one zero, their energies agreed within 0.13 meV per atom in nine of ten, but about one magnetic run in fifty ended in another state."}, "notes": ["A learned potential took the relaxation's first steps, and DFT finished it. No distortion of lower symmetry was looked for, except any that an order of spins or orbitals brings, so the crystal may be unstable against one.", "The hull is built from a list of measured and predicted phases of these elements, in the same method. Most of those were relaxed by a learned potential and then loosely by DFT, which in a few left the potential's cell as it was.", "In our tests the cohesive energies of 22 transition metals missed by 0.4 eV per atom on average, and a compound carries its elements' errors in proportion.", "A label such as Zn1 counts that element's sites, in the structure's order.", "The formation energy is relative to hcp Zn, bcc V, black P (measured enthalpies usually start from red P or else from white P, which lies higher) and O₂ molecules.", "The gap in r²SCAN is typically 20 to 30% too narrow, by our tests."], "structure": {"cell": {"a": 12.156, "b": 12.318, "c": 9.282}, "sites": [["Zn", "4a", 0, 0, 0], ["Zn", "8c", 0, 0.119, 0.3936], ["V", "8b", 0.25, 0.25, 0.2121], ["P", "8c", 0, 0.1889, 0.7412], ["P", "8d", 0.1953, 0, 0.2383], ["O", "8b", 0.25, 0.25, 0.0437], ["O", "8c", 0, 0.1161, 0.8673], ["O", "8c", 0, 0.1416, 0.5935], ["O", "8d", 0.1109, 0, 0.3637], ["O", "8d", 0.1398, 0, 0.0939], ["O", "16e", 0.0985, 0.2274, 0.2623], ["O", "16e", 0.2318, 0.1027, 0.7586]], "relaxed_in": "r²SCAN", "before_relaxation": {"source": "a calculated one from the Alexandria database", "space_group": "Fmm2", "cell": {"a": 12.346, "b": 12.498, "c": 9.49}, "sites": [["Zn", "4a", 0, 0, 0], ["Zn", "8c", 0, 0.1202, 0.3974], ["V", "8b", 0.25, 0.25, 0.2166], ["P", "8c", 0, 0.1877, 0.7429], ["P", "8d", 0.1926, 0, 0.241], ["O", "8b", 0.25, 0.25, 0.0477], ["O", "8c", 0, 0.1134, 0.8649], ["O", "8c", 0, 0.1435, 0.5958], ["O", "8d", 0.1096, 0, 0.3658], ["O", "8d", 0.1371, 0, 0.0988], ["O", "16e", 0.098, 0.2293, 0.266], ["O", "16e", 0.2347, 0.1017, 0.7609]]}}, "values": {"formation_energy_eV_per_atom": -2.241, "energy_above_hull_meV_per_atom": 48, "cohesive_energy_eV_per_atom": 5.15, "band_gap_eV": 1.73, "gap_is_direct": false, "least_direct_gap_eV": 1.77, "density_g_per_cm3": 3.39, "volume_Å3_per_atom": 12.87, "magnetic_order": "none", "dimensions_of_bonding": 3, "is_polar": true, "nearest_neighbours_Å": {"P–O": 1.48, "V–O": 1.56, "Zn–O": 1.88}, "neighbours": {"Zn1": "4 O (2 at 1.89 and 2 at 1.91 Å) [ZnO₄ tetrahedron, angles 99 to 126°]", "Zn2": "5 O (1 at 1.88, 2 at 2.01 and 2 at 2.17 Å) [distorted ZnO₅ square pyramid]", "V": "5 O (1 at 1.56, 2 at 1.88 and 2 at 1.92 Å) [VO₅ square pyramid]", "P1 and P2": "4 O at 1.48 to 1.59 Å", "O1": "1 V at 1.56 Å", "O2, O3 and O5": "1 P at 1.48 to 1.50 Å and 1 Zn at 1.88 to 1.91 Å (P–O–Zn 144 to 168°)", "O4": "1 P at 1.55 Å and 2 Zn at 2.01 Å", "O6": "1 P at 1.59 Å, 1 V at 1.92 Å (P–O–V 127°) and 1 Zn at 2.17 Å", "O7": "1 P at 1.56 Å and 1 V at 1.88 Å (P–O–V 134°)"}, "shortest_distances_of_other_pairs_Å": {"Zn–Zn": 2.93, "Zn–V": 3.83}, "lowest_mixture_of_other_formulas": [{"formula": "VO(PO4)", "space_group": "P4/n", "share_of_atoms": 0.518, "formation_energy_eV_per_atom": -2.433, "structure_is_from": "the Materials Project"}, {"formula": "Zn3(PO4)2", "space_group": "C2/c", "share_of_atoms": 0.481, "formation_energy_eV_per_atom": -2.133, "structure_is_from": "the Materials Project"}], "energy_above_that_mixture_meV_per_atom": 48}, "notes_on_the_results": {"notes": ["Through its 4 O, Zn1 shares corners with 4 P. Through its 5 O, Zn2 shares edges with 1 Zn and 1 P, and corners with 2 V and 3 P. Through its 5 O, V shares corners with 2 Zn and 4 P. Through its 4 O, P1 shares an edge with 1 Zn, and corners with 2 Zn and 2 V. Through its 4 O, P2 shares corners with 3 Zn and 2 V.", "No other structure of this formula was found to lie lower.", "No moments survive from a start with parallel spins.", "The band gap is indirect, from Γ to the zone-boundary point k = (0, 0, 1). The least direct gap lies at Γ. Here k is in the reciprocal axes of the conventional cell."]}, "run_times": {"relaxation_and_ground_state": ["The learned potential PET-OMat, first guess at the structure, which DFT may not use (27 atoms): 19 s on 4 vCPUs (AMD EPYC).", "r²SCAN single point (27 atoms, 3×3×3 k-mesh, spin-polarised): 38 s on 4 vCPUs (AMD EPYC).", "r²SCAN single point (27 atoms, 5×5×5 k-mesh): 15 s on 16 vCPUs (AMD EPYC).", "r²SCAN relaxation (27 atoms, 3×3×3 k-mesh, 8 steps): 15 s on 16 vCPUs (AMD EPYC).", "r²SCAN single point with band energies (27 atoms, 3×3×3 k-mesh, bands at 52 k-points): 18 s on 16 vCPUs (AMD EPYC).", "r²SCAN single point with band energies (27 atoms, 3×3×3 k-mesh, bands at 8 k-points): 37 s on 4 vCPUs (AMD EPYC).", "Together these used 19 vCPU-minutes."]}}